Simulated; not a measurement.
{"formula": "CuMgInTe3", "space_group": "Cm", "property": "surface energy and band edges", "of": {"face": "(0 1 0)", "termination": "CuMgInTe3, with CuMgInTe3 at 2.22 Å beneath it as cut"}, "method": {"name": "r²SCAN+rVV10 on a slab, with HSE06 for the band edges that are marked so", "program": "dft", "known_error": "In our tests on ten faces, ionisation energies were on average 0.4 eV off in HSE06 and 0.8 in r²SCAN, and up to 1.1 and 1.7 too low (MgO), and seven faces' affinities 0.3 and 0.4 eV off on average, and up to 0.9 and 1.2; the surface energy is untested."}, "notes": ["The cut breaks 2.4 Cu–Te (2.57 Å), 2.4 In–Te (2.84 Å) and 2.4 Mg–Te (2.78 Å) bonds per nm², for the two new faces together.", "The slab is bare and stoichiometric. A learned potential (PET-OMat) chose its cut and starting positions, from which r²SCAN+rVV10 relaxed it, with its middle held. A reconstruction may have been missed.", "The remaining notes are on the crystal's structure and ground state.", "r²SCAN+rVV10 puts Cu's and Ag's filled d levels too high, so such a compound's gap is typically 0.6 to 1.1 eV too narrow, and can close.", "With spin–orbit coupling a gap in r²SCAN+rVV10 is usually too narrow, so it needn't be nearer the real one than the gap without."], "structure": {"cell": {"a": 14.748, "b": 4.443, "c": 6.277, "beta": 115.18}, "sites": [["Cu", "2a", 0, 0, 0], ["Mg", "2a", 0.3384, 0, 0.3245], ["In", "2a", 0.6631, 0, 0.6373], ["Te", "2a", 0.1572, 0, 0.9131], ["Te", "2a", 0.4985, 0, 0.2042], ["Te", "2a", 0.8448, 0, 0.5957]], "relaxed_in": "r²SCAN+rVV10", "starting_structure": "a calculated one, made by putting other elements into a structure from the Materials Project or the Crystallography Open Database and relaxing it with the learned potential PET-OMat", "slab": {"atoms": 48, "thickness_A": 17.8, "surface_cell": {"a": 6.28, "b": 13.35, "gamma": 90.0}}}, "values": {"surface_energy_J_per_m2": 0.45, "ionisation_energy_eV": 4.9, "electron_affinity_eV": 4.04, "ionisation_energy_hse06_eV": 5.31, "electron_affinity_hse06_eV": 3.89, "gap_at_face_eV": 0.86, "tensile_surface_stress_averaged_over_directions_N_per_m": 0.4, "outer_atoms_move_out_from_slab_middle_A": {"Cu": -0.63, "Te": 0.23, "In": -0.54, "Mg": -0.55}}, "ground_state": {"method": "r²SCAN+rVV10", "program": "dft", "energy_above_hull_meV_per_atom": 27, "magnetic_order": "none"}, "notes_on_the_results": {"notes": ["The values leave out spin–orbit coupling, which takes the crystal's gap from 0.86 to 0.74 eV, and can move both band edges."]}, "run_times": {"this_property": ["The learned potential PET-OMat, first guess at the structure, which DFT may not use (6 atoms): 10 s on 4 vCPUs (AMD EPYC).", "The learned potential PET-OMat, screening and relaxations of candidate slabs, 5 runs (at most 128 atoms): from 32 s (1 face) to 5.6 min (15 faces) on 16 vCPUs (AMD EPYC), summing to 9.0 min.", "r²SCAN+rVV10 relaxation in a fixed cell (30 atoms, 8 k-points, cell with vacuum, 5 steps): 4.3 min on 4 vCPUs (Intel Xeon).", "r²SCAN+rVV10 relaxation in a fixed cell (48 atoms, 8 k-points, cell with vacuum, 6 steps): 2.0 min on 16 vCPUs (AMD EPYC).", "r²SCAN+rVV10 single point, 6 runs: from 25 s (6 atoms, 168 k-points) to 3.6 min (6 atoms, 1,170 k-points) on 4 vCPUs, summing to 6.8 min.", "r²SCAN+rVV10 single point, 24 runs: from 13 s (12 atoms, 96 k-points) to 7.0 min (72 atoms, 40 k-points, cell with vacuum) on 16 vCPUs (AMD EPYC), summing to 41 min.", "r²SCAN+rVV10 single point with band energies (48 atoms, 15 k-points, bands at 17 k-points, cell with vacuum): 2.6 min on 16 vCPUs (AMD EPYC).", "r²SCAN+rVV10 single point with band energies, 2 runs (6 atoms, bands at 1 k-point): 10 s (72 k-points) and 13 s (135 k-points) on 4 vCPUs (AMD EPYC).", "HSE06 single point with band energies (6 atoms, 72 k-points, bands at 3 k-points): 27 s on 16 vCPUs (Intel Xeon).", "HSE06 single point (30 atoms, 6 k-points, cell with vacuum): 23 min on 16 vCPUs (AMD EPYC).", "Together these used 22 vCPU-hours.", "These runs were for 8 cuts of its faces together."]}}